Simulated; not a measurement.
{"formula": "Ba6Bi2SbAt3", "space_group": "C2/m", "property": "Mössbauer parameters", "of": {"nucleus": "121Sb"}, "method": {"name": "r²SCAN+rVV10", "program": "dft", "known_error": "In our tests its isomer shifts missed 16 measured ones by 0.5 mm/s on average, and its quadrupole couplings missed 83 measured ones of various elements, three of them Sb's, by 10% in the median."}, "notes": ["The parameters are for atoms at rest. Velocities are for the γ ray of 37.13 keV. The coupling is eQVzz, for the ground level's tabulated quadrupole moment Q of −543 mb (Stone, IAEA, INDC(NDS)-0833, 2021).", "The isomer shift is against InSb, from the density at the nucleus by a straight line that is fitted to the measured shifts of 16 sites. In our tests that line put InSb itself at +0.47 mm/s, and not at zero. How well it ranks similar crystals hasn't been tested.", "Spin–orbit coupling is left out, which can move the gradients at and beside Bi, Sb and At. In our tests it moved some heavy elements' by next to nothing, and Bi's in Bi₂Se₃ by over half.", "The remaining notes are on the crystal's structure and ground state.", "Nearly all the compounds of At from which the hull is built are copies of like elements' compounds, so a missing competing phase is likelier than usual.", "Spin–orbit coupling, left out unless a result names it, is strong in At. In our r²SCAN tests it raised four astatides' formation energies by 0.2 eV per At atom, lowered KAtF₄'s by as much, and narrowed the astatides' gaps by up to 0.9 eV.", "The ground state's two gaps alone don't show whether spin–orbit coupling has inverted the bands.", "Without spin–orbit coupling, the gap in r²SCAN+rVV10 of a compound of Pb, Bi or Po can be far wider than the real one, as it is in PbTe and Bi₂Te₃.", "With spin–orbit coupling a gap in r²SCAN+rVV10 is usually too narrow, unless the bands are inverted, so it needn't be nearer the real one than the gap without."], "structure": {"cell": {"a": 8.851, "b": 15.329, "c": 8.856, "beta": 109.45}, "sites": [["Ba", "4i", 0.2585, 0, 0.7844], ["Ba", "8j", 0.237, 0.1652, 0.2156], ["Bi", "4g", 0, 0.3334, 0], ["Sb", "2a", 0, 0, 0], ["At", "2d", 0, 0.5, 0.5], ["At", "4h", 0, 0.1672, 0.5]], "relaxed_in": "r²SCAN+rVV10", "starting_structure": "a guess, made by putting other elements into another crystal's structure, with its cell estimated from like compounds, by learned potentials and a fit to DFT's volumes"}, "values": {"sites": {"Sb": {"isomer_shift_mm_per_s": 1.14, "quadrupole_coupling_mm_per_s": -1.98, "Vzz_1e21_V_per_m2": 4.51, "asymmetry": 0.01, "Vzz_axis": "at 58° to its shortest bond (to Ba)"}}}, "ground_state": {"method": "r²SCAN+rVV10", "program": "dft", "energy_above_hull_meV_per_atom": 0, "magnetic_order": "none"}, "notes_on_the_results": {"notes": ["By Löwdin's projections, Sb's valence shell holds 1.53 s and 4.07 p electrons, of which the p orbital along the axis of Vzz holds 1.37 electrons, and the two across it 1.35 each on average. These counts move charge from anions to cations, so they compare only between sites with like neighbours, and to about 0.03 electron. In our tests an imbalance of under 0.2 electron followed the gradient poorly. In a few test crystals an s electron was worth about −19 mm/s of shift, and a p electron +1."]}, "run_times": {"this_property": ["r²SCAN+rVV10 single point with electric field gradients (12 atoms, 84 k-points): 18 s on 16 vCPUs (Intel Xeon).", "r²SCAN+rVV10 single point (12 atoms, 84 k-points): 23 s on 16 vCPUs (Intel Xeon).", "Together these used 11 vCPU-minutes."]}}